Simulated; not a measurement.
{"formula": "Y6Ru5Rh", "space_group": "Cmmm", "property": "relaxed structure and formation energy", "method": {"name": "r²SCAN", "program": "dft", "known_error": "On alloys and other crystals with few anions or none in our tests, it missed measured formation enthalpies by 0.05 eV per atom and volumes by 1.5% on average. Its competing phases and elements may have used any of our builds. Put on one zero, their energies agreed within 0.13 meV per atom in nine of ten, but about one magnetic run in fifty ended in another state."}, "notes": ["A learned potential took the relaxation's first steps, and DFT finished it. No distortion of lower symmetry was looked for, except any that an order of spins or orbitals brings, so the crystal may be unstable against one.", "The hull is built from a list of measured and predicted phases of these elements, in the same method. Most of those were relaxed by a learned potential and then loosely by DFT, which in a few left the potential's cell as it was.", "In our tests the cohesive energies of 22 transition metals missed by 0.4 eV per atom on average, and a compound carries its elements' errors in proportion.", "The states at the Fermi level are averaged over about 0.1 eV.", "A label such as Y1 counts that element's sites, in the structure's order.", "The formation energy is relative to hcp Y (ferromagnetic in r²SCAN, unlike the real metal; the moments lower that metal by about 40 meV per Y atom), hcp Ru and fcc Rh."], "values": {"formation_energy_eV_per_atom": -0.396, "energy_above_hull_meV_per_atom": 21, "cohesive_energy_eV_per_atom": 5.53, "band_gap_eV": 0.0, "states_at_fermi_level_per_eV_per_atom": 0.56, "unenhanced_sommerfeld_coefficient_mJ_per_K2_per_mol_of_atoms": 1.32, "density_g_per_cm3": 8.07, "volume_Å3_per_atom": 19.56, "magnetic_order": "none", "dimensions_of_bonding": 3, "is_polar": false, "nearest_neighbours_Å": {"Y–Ru": 2.93, "Y–Rh": 2.95}, "neighbours": {"Y1": "6 Ru (4 at 2.93 and 2 at 2.94 Å), 2 Rh at 2.95 Å and 6 Y (1 at 3.38, 4 at 3.40 and 1 at 3.42 Å)", "Y2": "7 Ru (6 at 2.94 and 1 at 2.95 Å), 1 Rh at 2.95 Å and 6 Y at 3.38 to 3.41 Å", "Ru1": "8 Y (4 at 2.93 and 4 at 2.95 Å), 4 Ru at 3.39 Å and 2 Rh at 3.40 Å", "Ru2": "8 Y (2 at 2.93 and 6 at 2.94 Å) and 6 Ru (2 at 3.39, 2 at 3.40 and 2 at 3.41 Å)", "Ru3": "8 Y at 2.94 Å, 2 Rh at 3.39 Å and 4 Ru at 3.40 Å", "Rh": "8 Y at 2.95 Å and 6 Ru (4 at 3.39 and 2 at 3.40 Å)"}, "lowest_mixture_of_other_formulas": [{"formula": "Y3Ru2", "space_group": "I4/mmm", "share_of_atoms": 0.521, "formation_energy_eV_per_atom": -0.331, "structure_is_by_analogy": true}, {"formula": "YRu2", "space_group": "P6_3/mmc", "share_of_atoms": 0.312, "formation_energy_eV_per_atom": -0.314, "structure_is_from": "the Materials Project"}, {"formula": "YRh", "space_group": "Pm-3m", "share_of_atoms": 0.167, "formation_energy_eV_per_atom": -0.874, "structure_is_from": "the Materials Project"}], "energy_above_that_mixture_meV_per_atom": 21}, "structure": {"cell": {"a": 4.799, "b": 14.394, "c": 6.797}, "sites": [["Y", "4k", 0, 0, 0.2484], ["Y", "8n", 0, 0.3326, 0.2491], ["Ru", "2b", 0.5, 0, 0], ["Ru", "4i", 0, 0.166, 0], ["Ru", "4j", 0, 0.1664, 0.5], ["Rh", "2c", 0.5, 0, 0.5]], "relaxed_in": "r²SCAN", "before_relaxation": {"source": "a calculated one from the Alexandria database", "space_group": "Cmmm", "cell": {"a": 4.828, "b": 14.46, "c": 6.85}, "sites": [["Y", "4k", 0, 0, 0.248], ["Y", "8n", 0, 0.3323, 0.2489], ["Ru", "2b", 0.5, 0, 0], ["Ru", "4i", 0, 0.1659, 0], ["Ru", "4j", 0, 0.1662, 0.5], ["Rh", "2c", 0.5, 0, 0.5]]}}, "notes_on_the_results": {"notes": ["Another structure of this formula, one built by analogy with a form of Sc₆Ru₅Rh, in space group Immm, lies 3 meV per atom below the crystal, which counts as a tie, and has nearly the same volume.", "No lower state came from starting with parallel or opposed spins."]}, "run_times": {"relaxation_and_ground_state": ["The learned potential PET-MAD, first guess at the structure, which DFT may not use (12 atoms): 9 s on 4 vCPUs (AMD EPYC).", "r²SCAN single point, 10 runs (12 atoms): from 18 s (144 k-points, light settings) to 49 s (144 k-points, spin-polarised, light settings) on 4 vCPUs (Intel Xeon), summing to 5.5 min.", "r²SCAN single point (12 atoms, 384 k-points): 9 s on 16 vCPUs (AMD EPYC).", "r²SCAN relaxation (12 atoms, 160 k-points, 4 steps): 8 s on 16 vCPUs (AMD EPYC).", "r²SCAN single point with band energies (12 atoms, 192 k-points, bands at 190 k-points): 11 s on 16 vCPUs (AMD EPYC).", "Together these used 30 vCPU-minutes."]}}